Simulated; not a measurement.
{"material": "amorphous SiO₂/largely crystalline HfO₂ with an oxide layer of 75% Sm and 25% Ta", "family": "dipole layers between amorphous silica and largely crystalline hafnia", "design": {"dopant": "Sm", "codopant": "Ta", "share": 25}, "added_cations_1e14_per_cm2": {"Sm": 5.44, "Ta": 1.81}, "method": "Learned potentials made this structure. NEP89 quenched the two films, and PET-MAD relaxed them, and then, with every mass set to 25 u, melted the middle of the stack at 5000 K, held it at 3200 K for 4.5 ps, cooled it to 1400 K in 9 ps and then to 100 K, and relaxed it. r²SCAN in our DFT code at 500 eV (PAW, Γ point, dipole correction) then relaxed it for up to 12 steps, towards 0.12 eV/Å. Atoms tagged 0 stayed where the potentials put them, and those tagged 2 moved as one body. The undoped stacks' and crystalline oxides' values were calculated beforehand in our DFT code, with the same PAW files. A threshold shift is the vacuum step of a blank, which is the same stack with a layer of HfO₂, less this stack's. The learned potential is poor for open 4f shells, so it melted Y in place of Sm, and only the DFT relaxation tells the two apart. There Sm is trivalent, with its 4f electrons held in the core, so their levels are left out of the gap.", "check_against_measurements": "This method missed its check: for six elements, differences between mean shifts were 0.32 V off, where 0.25 was allowed and predicting no change gives 0.44. That supports a large change's direction, and not its size. The other quantities are unchecked. No measured shift was compared for Sm.", "limits": "There is no silicon channel, gate metal or fixed charge, and the layer was put at the interface by hand. The potentials have no explicit long-range electrostatics. PET-MAD's energies favour large dipoles more than r²SCAN's do, so it probably exaggerates differences between layers. The slab's free faces can set its gap. The melt's height is fixed by an assumed volume for each oxide, which the added thickness mostly repeats.", "note": "This is one small glass. Its step scatters from glass to glass by 0.6 to 1.2 V, depending on the layer, so only the mean of many is a prediction. A state's shares are as our DFT code divides it among the atoms, and another division would give other shares.", "caution": "Some of these results are doubtful; see the notes after them.", "zero_of_the_shifts": "The blank only adds HfO₂ to HfO₂, which should shift nothing, yet its vacuum step lies 0.26 ± 0.05 V from that of the stack with no layer, for an unknown cause. So the zero of these shifts is unsure by about that much, and those from the blank were mostly more negative than the measured ones.", "threshold_shift_of_all_cells_V": {"mean": -0.351, "standard_error": 0.07, "cells": 128, "mean_from_the_stack_with_no_layer": -0.087}, "r2SCAN": {"vacuum_step_hafnia_less_silica_eV": -1.479, "slab_gap_eV": 3.991, "highest_filled_state_shares": {"Si": 0.0, "O": 0.94, "Hf": 0.03, "Sm": 0.02, "Ta": 0.0}, "lowest_empty_state_shares": {"Si": 0.0, "O": 0.38, "Hf": 0.27, "Sm": 0.01, "Ta": 0.34}, "threshold_shift_V": -0.001, "largest_force_left_eV_per_angstrom": 0.115, "dopants": {"Sm": {"effective_coordination_number": 5.28, "oxygen_bond_angstrom": 2.313, "share_of_its_oxygens_on_Si": 0.32, "share_of_its_oxygens_on_Hf": 0.68}, "Ta": {"effective_coordination_number": 4.64, "oxygen_bond_angstrom": 1.91, "share_of_its_oxygens_on_Si": 0.0, "share_of_its_oxygens_on_Hf": 0.8}}, "Si_O_Si_bridges": 42, "oxygens_on_one_Si": 12, "O_O_bonds": 0}, "structure_from_the_learned_potentials": {"cell_angstrom": [10.5, 10.5, 29.0], "elements": "Si O Si O O O O O O Si O O Si O O O Si O O O Si O O O Si O O O O O Si O Si Si Si Si Si Si O O O O O Si Si O O O Si O O Si O Si Si O O Si O Si O O O O Si O O O O O Si O O Hf O O O O O O O O Hf Hf O Hf O O Hf O O O O O O O O O Hf Hf Hf Hf Hf Hf Hf O Hf O O O O O Hf Hf Hf Hf O O O Hf O O O Hf O O O Hf O O O O O Hf Hf O O O O Hf O Hf O O O O O Sm Sm Sm O O O O O Sm O O O Ta O O Ta Sm Sm O", "tags": "0010100110000100011111110000010100001110001101101101011001100100011011102112212211121121212121122212121112211112112122112222112222121221121212211111111111111111111111", "positions_angstrom": [[4.132, 8.754, 5.759], [2.688, 8.373, 5.057], [7.783, 10.358, 12.09], [7.721, 10.191, 6.12], [7.204, 10.15, 13.631], [3.812, 10.216, 6.367], [1.936, 1.716, 5.878], [4.386, 2.863, 10.007], [6.476, 10.233, 11.13], [5.612, 3.394, 6.471], [0.353, 2.418, 7.967], [10.269, 0.332, 6.473], [8.254, 7.881, 8.294], [9.484, 2.867, 10.14], [8.756, 3.938, 7.73], [3.432, 5.638, 8.177], [9.342, 2.672, 8.561], [2.295, 2.134, 10.951], [2.137, 7.042, 11.981], [6.932, 2.878, 10.45], [2.845, 8.364, 11.329], [5.74, 5.146, 10.289], [8.609, 4.055, 12.285], [1.343, 6.162, 9.667], [0.407, 1.832, 6.429], [3.043, 1.366, 8.147], [9.001, 9.326, 8.277], [4.945, 4.82, 6.048], [0.233, 7.231, 5.379], [8.813, 9.191, 11.66], [9.237, 6.753, 5.817], [3.156, 7.995, 9.766], [8.638, 3.799, 6.103], [2.546, 6.866, 8.802], [3.883, 5.871, 6.622], [1.753, 7.31, 5.904], [0.977, 6.11, 11.249], [9.218, 6.911, 15.432], [4.074, 0.249, 10.176], [9.83, 2.774, 5.602], [2.514, 5.866, 5.727], [5.71, 3.415, 8.075], [1.989, 2.591, 13.42], [2.343, 3.484, 12.056], [7.04, 8.724, 5.901], [8.993, 5.336, 14.83], [1.138, 1.752, 16.53], [8.46, 1.379, 8.083], [5.724, 3.688, 9.668], [8.341, 1.384, 12.052], [4.424, 7.41, 6.647], [8.583, 7.569, 11.379], [5.634, 8.903, 5.097], [8.258, 4.18, 13.896], [8.323, 2.821, 11.258], [9.16, 6.843, 7.44], [8.917, 5.226, 5.389], [3.39, 1.658, 9.731], [8.089, 7.413, 9.824], [3.354, 1.25, 6.578], [6.888, 8.104, 7.423], [9.985, 6.721, 11.52], [7.098, 3.296, 5.806], [4.581, 2.198, 6.067], [8.854, 0.055, 7.233], [3.716, 4.244, 12.322], [4.489, 0.66, 12.723], [1.863, 7.658, 7.524], [7.33, 7.125, 12.361], [4.389, 8.689, 11.844], [4.907, 10.215, 11.458], [8.114, 7.74, 5.154], [9.091, 1.416, 23.888], [6.693, 1.317, 18.392], [10.388, 5.319, 19.571], [6.282, 1.414, 23.939], [9.092, 4.918, 23.886], [8.078, 8.392, 20.412], [1.352, 3.165, 22.127], [3.847, 8.415, 23.89], [5.391, 10.279, 18.0], [7.936, 1.51, 20.075], [2.49, 0.62, 12.988], [10.386, 10.163, 23.515], [6.619, 4.141, 13.887], [4.163, 3.124, 19.768], [3.842, 1.421, 23.884], [5.192, 5.078, 19.875], [7.719, 1.416, 22.416], [0.158, 10.182, 18.145], [3.883, 6.664, 21.93], [5.769, 8.802, 15.893], [9.098, 8.417, 23.889], [1.054, 4.478, 16.5], [10.407, 7.141, 16.449], [3.839, 4.919, 23.89], [6.281, 4.914, 23.94], [3.877, 3.172, 21.93], [6.71, 4.915, 18.579], [5.136, 6.665, 23.515], [6.611, 8.426, 17.775], [2.471, 4.916, 22.414], [9.3, 3.111, 19.851], [1.543, 4.765, 18.412], [3.856, 6.717, 19.826], [6.602, 3.166, 22.126], [10.389, 6.665, 23.511], [2.512, 6.561, 18.323], [0.316, 3.079, 18.573], [5.194, 1.336, 19.968], [10.406, 1.267, 20.076], [9.128, 3.164, 21.932], [7.078, 8.173, 14.267], [1.356, 1.265, 18.535], [7.719, 4.916, 22.415], [4.069, 10.119, 19.704], [9.131, 10.164, 21.931], [1.032, 4.916, 23.937], [7.938, 4.889, 20.315], [9.356, 10.02, 19.706], [1.032, 1.414, 23.943], [6.288, 8.417, 23.941], [6.605, 10.164, 22.123], [5.131, 3.166, 23.513], [10.397, 8.073, 19.477], [7.334, 1.486, 16.544], [6.607, 6.667, 22.129], [5.139, 10.164, 23.514], [1.355, 10.166, 22.127], [3.882, 10.162, 21.932], [2.829, 8.461, 20.319], [9.132, 6.667, 21.929], [5.697, 3.165, 18.304], [2.474, 8.417, 22.416], [2.468, 1.416, 22.416], [2.703, 1.38, 20.194], [2.692, 4.818, 20.273], [1.358, 6.667, 22.121], [5.21, 8.179, 19.309], [10.382, 3.164, 23.516], [7.886, 9.904, 18.315], [7.724, 8.416, 22.417], [1.039, 8.414, 23.938], [8.292, 3.586, 18.116], [2.384, 10.322, 14.66], [2.793, 10.22, 18.085], [3.153, 7.994, 16.156], [6.53, 1.815, 14.681], [1.292, 8.327, 17.593], [5.493, 5.447, 12.398], [7.742, 7.37, 16.07], [4.503, 1.726, 15.499], [5.55, 6.324, 17.363], [3.686, 5.095, 15.544], [1.976, 9.67, 11.698], [2.736, 3.081, 15.709], [2.914, 3.184, 18.153], [7.854, 6.721, 18.495], [5.389, 6.902, 14.167], [9.137, 6.751, 19.903], [1.148, 4.567, 11.753], [8.692, 2.801, 14.602], [4.449, 6.698, 15.835], [9.868, 3.075, 16.448], [3.965, 10.191, 16.149], [9.08, 7.893, 14.154]]}, "structure_after_r2SCAN": {"cell_angstrom": [10.5, 10.5, 29.0], "elements": "Si O Si O O O O O O Si O O Si O O O Si O O O Si O O O Si O O O O O Si O Si Si Si Si Si Si O O O O O Si Si O O O Si O O Si O Si Si O O Si O Si O O O O Si O O O O O Si O O Hf O O O O O O O O Hf Hf O Hf O O Hf O O O O O O O O O Hf Hf Hf Hf Hf Hf Hf O Hf O O O O O Hf Hf Hf Hf O O O Hf O O O Hf O O O Hf O O O O O Hf Hf O O O O Hf O Hf O O O O O Sm Sm Sm O O O O O Sm O O O Ta O O Ta Sm Sm O", "tags": "0010100110000100011111110000010100001110001101101101011001100100011011102112212211121121212121122212121112211112112122112222112222121221121212211111111111111111111111", "positions_angstrom": [[4.132, 8.754, 5.759], [2.688, 8.373, 5.057], [7.742, 10.215, 12.054], [7.721, 10.191, 6.12], [7.166, 9.951, 13.583], [3.812, 10.216, 6.367], [1.936, 1.716, 5.878], [4.364, 2.803, 10.011], [6.425, 10.106, 11.104], [5.612, 3.394, 6.471], [0.353, 2.418, 7.967], [10.269, 0.332, 6.473], [8.254, 7.881, 8.294], [9.448, 2.814, 10.146], [8.756, 3.938, 7.73], [3.432, 5.638, 8.177], [9.342, 2.672, 8.561], [2.205, 2.056, 10.857], [2.114, 6.93, 11.967], [6.873, 2.793, 10.444], [2.799, 8.268, 11.327], [5.701, 5.099, 10.24], [8.503, 3.93, 12.276], [1.321, 6.165, 9.639], [0.407, 1.832, 6.429], [3.043, 1.366, 8.147], [9.001, 9.326, 8.277], [4.945, 4.82, 6.048], [0.233, 7.231, 5.379], [8.815, 9.094, 11.634], [9.237, 6.753, 5.817], [3.202, 7.941, 9.78], [8.638, 3.799, 6.103], [2.546, 6.866, 8.802], [3.883, 5.871, 6.622], [1.753, 7.31, 5.904], [0.93, 6.043, 11.209], [9.094, 6.636, 15.472], [4.026, 0.197, 10.189], [9.83, 2.774, 5.602], [2.514, 5.866, 5.727], [5.71, 3.415, 8.075], [1.771, 2.42, 13.305], [2.178, 3.356, 11.99], [7.04, 8.724, 5.901], [8.847, 5.104, 14.818], [1.031, 1.298, 16.581], [8.46, 1.379, 8.083], [5.695, 3.634, 9.656], [8.291, 1.244, 11.984], [4.424, 7.41, 6.647], [8.545, 7.479, 11.361], [5.634, 8.903, 5.097], [8.161, 3.955, 13.885], [8.266, 2.704, 11.235], [9.16, 6.843, 7.44], [8.917, 5.226, 5.389], [3.367, 1.611, 9.72], [8.063, 7.368, 9.803], [3.354, 1.25, 6.578], [6.888, 8.104, 7.423], [9.945, 6.639, 11.502], [7.098, 3.296, 5.806], [4.581, 2.198, 6.067], [8.854, 0.055, 7.233], [3.56, 4.053, 12.31], [4.446, 0.603, 12.717], [1.863, 7.658, 7.524], [7.298, 7.054, 12.346], [4.304, 8.645, 11.906], [4.862, 10.141, 11.46], [8.114, 7.74, 5.154], [8.904, 0.993, 23.892], [6.551, 0.946, 18.375], [10.21, 4.947, 19.555], [6.095, 0.99, 23.942], [8.904, 4.495, 23.89], [7.852, 7.981, 20.401], [1.165, 2.742, 22.131], [3.66, 7.991, 23.893], [5.27, 9.902, 18.026], [7.76, 1.094, 20.078], [2.393, 0.496, 12.847], [10.199, 9.74, 23.519], [6.524, 3.898, 13.912], [3.994, 2.722, 19.776], [3.655, 0.998, 23.888], [5.026, 4.679, 19.864], [7.532, 0.992, 22.42], [-0.011, 9.815, 18.199], [3.696, 6.241, 21.934], [5.686, 8.55, 15.89], [8.91, 7.993, 23.893], [0.83, 4.073, 16.536], [10.265, 6.764, 16.517], [3.652, 4.495, 23.894], [6.094, 4.491, 23.944], [3.69, 2.748, 21.934], [6.536, 4.52, 18.575], [4.949, 6.242, 23.519], [6.484, 8.058, 17.772], [2.283, 4.493, 22.418], [9.126, 2.699, 19.881], [1.363, 4.348, 18.426], [3.694, 6.302, 19.832], [6.415, 2.742, 22.13], [10.202, 6.242, 23.515], [2.44, 6.077, 18.28], [0.165, 2.667, 18.64], [5.037, 0.943, 19.977], [10.23, 0.866, 20.14], [8.941, 2.741, 21.936], [7.02, 7.986, 14.278], [1.205, 0.875, 18.598], [7.532, 4.492, 22.419], [3.946, 9.709, 19.722], [8.944, 9.74, 21.935], [0.845, 4.492, 23.941], [7.754, 4.496, 20.322], [9.176, 9.629, 19.736], [0.844, 0.991, 23.946], [6.101, 7.993, 23.945], [6.418, 9.741, 22.127], [4.944, 2.742, 23.517], [10.205, 7.696, 19.559], [7.317, 1.173, 16.544], [6.42, 6.243, 22.133], [4.952, 9.74, 23.518], [1.168, 9.742, 22.131], [3.694, 9.739, 21.936], [2.64, 8.041, 20.288], [8.944, 6.243, 21.933], [5.523, 2.765, 18.305], [2.287, 7.993, 22.419], [2.281, 0.992, 22.42], [2.547, 0.986, 20.23], [2.513, 4.411, 20.29], [1.171, 6.244, 22.125], [5.03, 7.774, 19.286], [10.195, 2.741, 23.519], [7.752, 9.528, 18.302], [7.536, 7.992, 22.42], [0.851, 7.99, 23.942], [8.105, 3.164, 18.174], [2.26, 10.216, 14.506], [2.666, 9.867, 18.13], [3.04, 7.666, 16.12], [6.397, 1.556, 14.615], [1.2, 7.939, 17.695], [5.391, 5.248, 12.402], [7.617, 7.097, 16.093], [4.413, 1.494, 15.563], [5.426, 5.935, 17.309], [3.563, 4.837, 15.375], [1.863, 9.547, 11.588], [2.546, 2.776, 15.639], [2.747, 2.79, 18.176], [7.689, 6.309, 18.48], [5.342, 6.708, 14.168], [8.941, 6.35, 19.914], [1.041, 4.481, 11.664], [8.613, 2.537, 14.48], [4.353, 6.392, 15.789], [9.628, 2.52, 16.47], [3.795, 9.907, 16.125], [9.018, 7.689, 14.24]]}, "notes_on_the_results": {"known_limit": "Where our DFT code holds a lanthanide's 4f shell in the core, it uses pslibrary's PAW files with an added f projector. That projector was set by agreement with VASP, so a repeat in VASP isn't wholly independent. "}, "run_times": ["melt and quench of 2 cells with the learned potential PET-MAD, 64 runs (166 atoms): 3,091 to 5,809 s each on 4 vCPUs (AMD EPYC, Intel Xeon).", "r²SCAN relaxation in our DFT code, 128 runs (166 atoms): 147 to 1,119 s each on 16 vCPUs (AMD EPYC, Intel Xeon).", "HSE06 single point in our DFT code, 4 runs (166 atoms): 480 to 665 s each on 16 vCPUs (AMD EPYC)."]}